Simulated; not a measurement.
{"formula": "Pb4MgSe5", "space_group": "R-3m", "property": "refractive index and optical absorption", "method": {"name": "r²SCAN with spin–orbit coupling, by independent particles, with the shift that would give HSE06's gap without the coupling, and without excitons, local fields or phonons", "program": "dft", "known_error": "In our tests it missed 15 measured gaps of compounds of Tl, Pb or Bi by 0.4 eV on average, mostly too low, and eight refractive indices were 4% too high."}, "notes": ["Each transition is smeared by 0.1 eV, which limits how well an onset is placed.", "The remaining notes are on the crystal's structure and ground state.", "The ground state's two gaps alone don't show whether spin–orbit coupling has inverted the bands.", "Without spin–orbit coupling, the gap in r²SCAN+rVV10 of a compound of Pb, Bi or Po can be far wider than the real one, as it is in PbTe and Bi₂Te₃.", "With spin–orbit coupling a gap in r²SCAN+rVV10 is usually too narrow, unless the bands are inverted, so it needn't be nearer the real one than the gap without."], "structure": {"cell": {"a": 4.237, "c": 52.553}, "sites": [["Pb", "6c", 0, 0, 0.2013], ["Pb", "6c", 0, 0, 0.3962], ["Mg", "3a", 0, 0, 0], ["Se", "3b", 0, 0, 0.5], ["Se", "6c", 0, 0, 0.0974], ["Se", "6c", 0, 0, 0.3062]], "relaxed_in": "r²SCAN+rVV10", "starting_structure": "a calculated one from the Alexandria database"}, "values": {"refractive_index_at_long_wavelengths": 4.18, "electronic_permittivity": 17.5, "refractive_index_at_589_nm": 4.99, "refractive_index_at_589_nm_by_polarisation": {"across c": 4.82, "along c": 5.31}, "birefringence_at_long_wavelengths": 0.109, "birefringence_at_589_nm": 0.486, "abbe_number": null, "onset_of_direct_absorption_at_1_per_μm_eV": 0.67, "onset_above_band_gap_eV": 0.43, "onset_of_direct_absorption_at_10_per_μm_eV": 1.45, "direct_absorption_at_589_nm_per_μm": 36, "efficiency_of_an_ideal_solar_cell_0.5_μm_thick_by_direct_absorption_percent": 2.2}, "ground_state": {"method": "r²SCAN+rVV10", "program": "dft", "energy_above_hull_meV_per_atom": 32, "magnetic_order": "none"}, "notes_on_the_results": {"notes": ["Every transition is moved up by 0.09 eV, which without the coupling would make the least direct gap 0.83 eV, as in HSE06. The coupling narrows r²SCAN's least direct gap by 0.52 eV, to 0.21 eV, which the shift makes 0.31 eV. It narrows r²SCAN's band gap by 0.41 eV, and the same change turns the 0.65 eV in HSE06 into 0.24 eV.", "Direct absorption that is under 1 per μm, but can still matter in a thick piece, begins at the least direct gap of 0.31 eV.", "The polarisations' onsets lie close together: their spread, from where one reaches 1 per μm to where all do, is 0.01 eV.", "Up to 7 eV, the mean ε₂, smoothed by 0.1 eV, has a peak of 29 at 2.9 eV.", "Light of 589 nm lies above the direct gap, so the index there is the real part of a complex one, which we haven't tested and which can change fast with the wavelength. The mean index doesn't rise from 656 nm to 486, where it is 5.06 and 4.80, so it has no Abbe number.", "Sunlight (AM1.5G) offers 69.0 mA/cm² above the band gap of 0.24 eV, of which a film 500 nm thick on a mirror, with no reflection at its front, absorbs 58.6 by direct transitions. With only the radiative loss of a perfect absorber with that gap, a film's efficiency would be 2.2%.", "Without the coupling, by the same functional and shift, absorption would reach 1 per μm at 1.47 eV, which is 0.82 eV above its band gap of 0.65 eV; at 589 nm the absorption would be 7.2 per μm and the index 4.92; a film's efficiency would be 12.1%."]}, "run_times": {"this_property": ["r²SCAN single point, 2 runs (10 atoms): 7 s (49 k-points) and 12 s (169 k-points) on 4 vCPUs (Intel Xeon).", "r²SCAN single point with band energies, 2 runs (10 atoms, 100 k-points): 15 s (bands at 21 k-points) and 24 s (bands at 64 k-points) on 4 vCPUs (Intel Xeon).", "HSE06 single point with band energies (10 atoms, 64 k-points, bands at 4 k-points): 54 s on 16 vCPUs (Intel Xeon).", "r²SCAN+SOC single point with band energies (10 atoms, 64 k-points, with a search for the band edges over many further k-points): 20 s on 16 vCPUs (Intel Xeon).", "r²SCAN+SOC ground state and band symmetries (10 atoms, 6×6×6 k-mesh): 78 s on 16 vCPUs (Intel Xeon).", "r²SCAN+SOC single point with independent-particle optics (10 atoms, 128 k-points, 3,456-point k-mesh for the optics, 246 bands): 4.8 min on 16 vCPUs (AMD EPYC).", "r²SCAN single point with independent-particle optics (10 atoms, 128 k-points, 3,456-point k-mesh for the optics, 123 bands): 77 s on 16 vCPUs (Intel Xeon).", "r²SCAN single point with independent-particle optics (10 atoms, 169 k-points, 123 bands, k·p interpolation between the k-points): 1.7 min on 4 vCPUs (Intel Xeon).", "Together these used 2.5 vCPU-hours."]}}